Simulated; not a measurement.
{"formula": "La15MgIn4", "space_group": "P4/mmm", "property": "magnetic ground state among collinear orders", "method": {"name": "r²SCAN", "program": "dft", "known_error": "On metals with no moment on V to Ni or in an f shell in our tests, it told rightly whether a magnet has a net moment or is an antiferromagnet in 4 of 7, gave moments to 7 of 18 that have no magnetic order, and made weak magnets' moments several times too large. Its competing phases and elements may have used any of our builds. Put on one zero, their energies agreed within 0.13 meV per atom in nine of ten, but about one magnetic run in fifty ended in another state."}, "notes": ["The moments are spins alone, and a site's is that within a sphere whose radius is about 0.4 of its atom's shortest bond.", "A label such as La1 counts that element's sites, in the structure's order.", "The polarisation is averaged over about 0.1 eV.", "This is the lowest state found from 11 collinear starts.", "r²SCAN can give a metal moments that are too large, or that the real one lacks, and can choose the wrong order."], "values": {"magnetic_order": "ferrimagnetic", "kind_of_order_is_decided_in_this_method": true, "net_moment_μB_per_formula_unit": 2.23, "magnetisation_T": 0.04, "site_moments_μB": {"La1": -0.18, "La2": 0.16, "La3": 0.16, "La4": 0.17, "La5": 0.03, "La6": 0.15}, "spin_polarisation_at_fermi_level_percent": 11}, "structure": {"cell": {"a": 5.093, "c": 25.378}, "sites": [["La", "1a", 0, 0, 0], ["La", "2e", 0, 0.5, 0.5], ["La", "2g", 0, 0, 0.1997], ["La", "2g", 0, 0, 0.4011], ["La", "4i", 0, 0.5, 0.102], ["La", "4i", 0, 0.5, 0.3008], ["Mg", "1c", 0.5, 0.5, 0], ["In", "2h", 0.5, 0.5, 0.2011], ["In", "2h", 0.5, 0.5, 0.4002]], "relaxed_in": "r²SCAN", "starting_structure": "a calculated one from the Alexandria database"}, "ground_state": {"method": "r²SCAN", "program": "dft", "energy_above_hull_meV_per_atom": 14}, "notes_on_the_results": {"notes": ["Spins are parallel out to 5.02 Å, and opposed in all of the La1–La3 pairs at 5.07 Å and in none of the La1–La1 pairs at 5.09 Å."]}}